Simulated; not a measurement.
{"step": "SiH4* + Br* → SiH3* + HBr*", "face": "C54-TiSi₂(111)", "about": "Part of a network of reactions for the thermal atomic layer deposition of TiSi2 on itself. The slab was cut from the crystal at rev-vdW-DF2's lattice (a = 4.805, b = 8.267, c = 8.541 Å), and is 6.9 Å thick, with its lowest 42% of atoms held and Si outermost. In rev-vdW-DF2 it had the lowest surface energy of 26 endings of 9 low-index faces that aren't polar, each in its smallest cell, at chemical potentials midway between those of the film's equilibria with its two neighbouring solids. In rev-vdW-DF2's tests of this slab with Cl, CO and an adatom, a finer k-mesh than the energies' moved an energy of adsorption by up to 0.01 eV (1.1%), a wider cell (where the site was the same) by 0.006 eV (0.5%), and more held layers by 0.04 eV (3.5%), where the percentages are of those energies' mean size. The film is taken to be this form of the crystal, though it may grow in another, or be amorphous.", "method": "Plane-wave PAW DFT in our DFT code. rev-vdW-DF2 made the structures and vibrations, from starts that learned potentials proposed, and r²SCAN+rVV10, optB88-vdW and RPBE are single points on those structures. optB88-vdW is close kin to rev-vdW-DF2, so their agreement shows little, and RPBE has no dispersion, so it binds large fragments too weakly. A star marks what is adsorbed. Each fragment is alone in its cell on a clean face, where a film that grows is crowded and rough. Energies are electronic, with no zero-point energy unless they say so. The slab is Ti24Si48, with its lowest 30 atoms held, in a cell of 1.36 nm² by 22.5 Å, with a dipole correction. Its k-mesh is 2×2 shifted for structures and 3×3 for energies, which are extrapolated from a Gaussian smearing of 0.2 eV. Each energy had a search for lower electronic states. rev-vdW-DF2's also tested for a magnet, and the other methods have spin only where it found one. Wavenumbers are with the slab held still, so by the reduced mass the stretch of a bond to one of its atoms is too low, by up to about half where that atom is much the lighter. Reactants and products are each at their lowest found, and apart, from runs that aren't among those timed here. For a metal complex that any cycle doses, a whole silane, H2, O2, O3 and N2O, that is only among the forms in which it lands from the gas. Atoms count as bonded within 1.22 times the sum of their covalent radii plus 0.1 Å, and hollows of different stacking aren't told apart.", "search": "The learned potential PET-MAD began 36 scans and 80 guesses with the bonds half made, and refined the lowest, which it also tried at 24 other places. Another learned potential climbed from 32 copies of the lowest tops. DFT tried 2 of the lowest paths, and a lower one may exist. Moves between sites and conformers are taken to be faster than the step. One calculator jumped between all these structures, which is the likely cause of any warning on its trajectory's energy.", "known_errors": ["Against 15 barriers of small molecules on Ru, Rh, Ir and NiAl, derived from measurements (three are those of functionals that match molecular beams, one of them RPBE), the mean absolute error was 0.41 eV (46% of the mean size) in rev-vdW-DF2, 0.50 (55%) in r²SCAN+rVV10, 0.35 (39%) in optB88-vdW and 0.16 (18%) in RPBE. On average rev-vdW-DF2 put the 7 from the gas 0.56 eV (77%) too low, the 5 splittings on the surface 0.29 eV (31%) too low and the 3 recombinations 0.28 eV (22%) too high. In rev-vdW-DF2, 29 differences between them of over 0.2 eV (0.87 on average) were 58% off, and 86% had the right sign. So rev-vdW-DF2 missed our pass mark (0.2 eV and 25%, with differences under 50% off and 85% right in sign). RPBE met it. Trends between faces are barely tested. No measured case had a halogen, a precursor or a large ligand, or was on Mo or a silicide.", "A random 162 steps were searched again on PET-MAD alone, about three times as hard and from another seed. In rev-vdW-DF2 its top was over 0.1 eV lower (about 14% of a typical barrier) in 24, and that much higher in 11. Only 10 of the lower ones were converged saddles that lead to the products, and those were at most 0.5 eV lower.", "As a test of the program alone, VASP made r²SCAN+rVV10 single points on the same structures for 1099 steps of smaller fragments without spin. Its barriers differed from our DFT code's by a mean 0.004 eV (0.6% of their mean size), and by at most 0.03."], "outcome": "The top is a saddle that was converged on DFT's forces, with a negative curvature along its mode. DFT relaxations from its two sides gave the structures before and after it. Those could stop at 0.05 eV/Å, so either may be a shelf and no true minimum.", "top_above_the_reactants_eV": {"rev-vdW-DF2": 0.93, "r²SCAN+rVV10": 0.92, "optB88-vdW": 1.08, "RPBE": 1.17, "range": "0.25 eV, 24% of their mean size (0.16 eV without RPBE)"}, "reaction_energy_eV": {"rev-vdW-DF2": 0.72, "r²SCAN+rVV10": 0.72, "optB88-vdW": 0.82, "RPBE": 0.79, "range": "0.10 eV, 13% of their mean size (0.10 eV without RPBE)", "signs": "agree"}, "rates": {"about": "By transition-state theory, at kT/h over the highest in free energy of the top and the two sides, with no tunnelling, diffusion or count of equivalent paths. Where two fragments meet, a constant is per site, and is to be multiplied by both coverages. The adsorbate's atoms vibrate harmonically on a rigid slab, with imaginary modes and those under 50 cm⁻¹ raised to that, which understates the entropy of what is loosely bound.", "°C": [200, 300, 400], "forward": {"rev-vdW-DF2_zero_point_change_to_the_top_eV": -0.1, "rev-vdW-DF2_prefactor_over_the_top_at_300_°C_per_s": "2.5e+10", "log10_rate_constant_per_s": {"rev-vdW-DF2": [1.6, 3.1, 4.2], "r²SCAN+rVV10": [1.8, 3.2, 4.3], "optB88-vdW": [0.0, 1.8, 3.1], "RPBE": [-0.9, 1.0, 2.4], "range": [2.7, 2.2, 1.9], "range_without_RPBE": [1.8, 1.4, 1.2]}}, "backward": {"rev-vdW-DF2_zero_point_change_to_the_top_eV": -0.07, "rev-vdW-DF2_prefactor_over_the_top_at_300_°C_per_s": "7.3e+11", "log10_rate_constant_per_s": {"rev-vdW-DF2": [10.4, 10.6, 10.8], "r²SCAN+rVV10": [10.5, 10.7, 10.9], "optB88-vdW": [9.9, 10.2, 10.5], "RPBE": [8.5, 9.1, 9.5], "range": [2.0, 1.6, 1.4], "range_without_RPBE": [0.6, 0.5, 0.4]}}}, "in_rev-vdW-DF2": {"apart": {"SiH4*": "no bond to the slab", "Br*": "Br to 1 Si and 1 Ti", "HBr*": "no bond to the slab", "SiH3*": "Si to 1 Si and 1 Ti; H to 1 Ti"}, "along_the_path": {"before": {"eV_against_the_top_on_the_structures_mesh": -0.85, "parting_Si1–H2_Å": 1.67, "forming_H2–Br6_Å": 3.25, "bonded": "Si to 1 Si and 1 Ti; H to 1 Si; H to 1 Ti; Br to 1 Si and 1 Ti"}, "top": {"eV_against_the_top_on_the_structures_mesh": 0.0, "parting_Si1–H2_Å": 2.28, "forming_H2–Br6_Å": 1.6, "bonded": "Si to 1 Si and 1 Ti; H to 1 Ti; Br to 1 Ti"}, "after": {"eV_against_the_top_on_the_structures_mesh": -0.24, "parting_Si1–H2_Å": 4.2, "forming_H2–Br6_Å": 1.47, "bonded": "Si to 1 Si and 1 Ti; H to 1 Ti"}}, "at_the_top": {"bonds_to_the_slab_Å": {"Si1–Si(s)": [2.31], "Si1–Ti(s)": [2.86], "H5–Ti(s)": [1.94], "Br6–Ti(s)": [3.0]}, "own_bonds_Å": {"Si1–H3": 1.49, "Si1–H4": 1.49, "Si1–H5": 1.6, "H2–Br6": 1.6}, "bader_charge_e": -0.33, "bader_charges_e": {"Si1": 1.77, "H2": 0.08, "H3": -0.63, "H4": -0.62, "H5": -0.63, "Br6": -0.3}, "work_function_eV": {"clean": 4.68, "with_it": 4.58}, "d_band_centre_of_the_bonded_atoms_when_clean_eV": 1.13, "largest_move_of_a_slab_atom_Å": 0.12, "wavenumbers_cm-1": "78i 32 68 74 138 260 337 348 401 534 550 723 867 920 1167 1514 2130 2151", "structure_Å": "Si1 0.00 0.00 1.77; H2 -1.36 -1.83 1.88; H3 -0.74 0.92 2.68; H4 0.99 -0.85 2.51; H5 1.00 0.95 0.96; Br6 -2.14 -3.21 2.10; Ti(s) 0.49 0.85 -0.92; Si(s) -1.16 -0.89 -0.01; Ti(s) -2.40 -2.99 -0.88"}}, "notes": ["SiH4* is taken as it lands from the gas, with no full bond from its Si to the slab. A form with one may be much lower, and may be the one in which it lands on another face."], "doubts": ["Some of these results are doubtful; see the notes after them."], "notes_on_the_results": {"doubts": ["SiH4* has a pose 0.14 eV lower in rev-vdW-DF2 that counts as broken, though its Si–H distance is only 1.97 Å, so its energy depends on where a bond is taken to end."]}, "run_times": ["a search for a fragment's poses with the learned potential PET-MAD (77 atoms): 201 s on 16 vCPUs (AMD EPYC).", "a search for a step's saddles with the learned potential PET-MAD (78 atoms): 3,530 s on 16 vCPUs (AMD EPYC).", "rev-vdW-DF2 search for a saddle and its ends in our DFT code, with the learned potential PET-MAD choosing the steps (78 atoms): 3,753 s on 16 vCPUs (AMD EPYC).", "rev-vdW-DF2 relaxation of a slab in our DFT code (72 atoms): 25 s on 16 vCPUs (AMD EPYC).", "rev-vdW-DF2 single point on a slab in our DFT code, with a search for lower electronic states, 3 runs (72 to 78 atoms): 15 to 247 s each on 16 vCPUs (AMD EPYC).", "r²SCAN+rVV10 single point on a slab in our DFT code, with a search for lower electronic states, 2 runs (72 to 78 atoms): 68 to 87 s each on 16 vCPUs (AMD EPYC).", "optB88-vdW single point on a slab in our DFT code, with a search for lower electronic states, 2 runs (72 to 78 atoms): 23 to 46 s each on 16 vCPUs (AMD EPYC).", "RPBE single point on a slab in our DFT code, with a search for lower electronic states, 2 runs (72 to 78 atoms): 31 to 36 s each on 16 vCPUs (AMD EPYC).", "searches for saddles and their ends with a learned potential, and not DFT (78 atoms): 16 s on one shared H100.", "rev-vdW-DF2 force constants of an adsorbate by finite differences in our DFT code (78 atoms): 546 s on 16 vCPUs (AMD EPYC)."]}